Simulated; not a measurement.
{"formula": "HfFe2P2", "space_group": "I4/mmm", "property": "electric field gradients and quadrupole couplings", "method": {"name": "r²SCAN", "program": "dft", "known_error": "In our tests on 74 crystals, 83 quadrupole couplings of various elements lay typically 10% from the measured ones, and within 25% four times in five, though small ones can be far off."}, "notes": ["The gradients are for atoms at rest. Vzz is the tensor's principal value of largest size. A coupling is the size of eQVzz/h, for the isotope's tabulated quadrupole moment Q (Stone, IAEA, INDC(NDS)-0833, 2021).", "Spin–orbit coupling is left out, which can move the gradients at and beside Hf. In our tests it moved some heavy elements' by next to nothing, and Bi's in Bi₂Se₃ by over half.", "The remaining notes are on the crystal's structure and ground state.", "r²SCAN puts the magnetic metals Cr, Fe and Co too low in energy beside many of their compounds, so one that has been made can seem unstable, most of all where that element is among its competing phases."], "caution": "Some of these results are doubtful; see the notes after them.", "values": {"sites": {"Hf": {"Vzz_1e21_V_per_m2": -11.3, "asymmetry": 0.0, "Vzz_axis": "along c", "isotope": "177Hf", "quadrupole_coupling_size_MHz": 918, "highest_NQR_line_MHz": 197}, "Fe": {"Vzz_1e21_V_per_m2": -0.15, "asymmetry": 0.0}, "P": {"Vzz_1e21_V_per_m2": 3.95, "asymmetry": 0.0}}}, "structure": {"cell": {"a": 3.699, "c": 9.061}, "sites": [["Hf", "2a", 0, 0, 0], ["Fe", "4d", 0, 0.5, 0.25], ["P", "4e", 0, 0, 0.3749]], "relaxed_in": "r²SCAN", "starting_structure": "a calculated one from the Open Quantum Materials Database"}, "ground_state": {"method": "r²SCAN", "program": "dft", "energy_above_hull_meV_per_atom": 64, "magnetic_order": "none"}, "notes_on_the_results": {"notes": ["At Fe and P, a coarser mesh of k-points may change the gradient by up to a quarter, or by 0.04 × 10²¹ V/m² where it is small."]}, "run_times": {"this_property": ["r²SCAN single point with electric field gradients, 2 runs (5 atoms): 24 s (3,087 k-points) and 40 s (6,561 k-points) on 4 vCPUs (Intel Xeon)."]}}